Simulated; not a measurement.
{"formula": "LaHg", "space_group": "Pm-3m", "property": "surface energy and work function", "of": {"face": "(1 0 0)", "termination": "half a plane of Hg, with La at 1.95 Å beneath it as cut"}, "method": {"name": "r²SCAN on a slab", "program": "dft", "known_error": "In our r²SCAN tests on four faces of Fe and Ni, work functions were 0.25 to 1.0 eV too low, and Fe's mean surface energy matched measurement; other magnets' are untested."}, "notes": ["The slab was started in the crystal's magnetic order, and no other was tried at the face.", "The surface stress is rough: in our test on one face of a metal, it went from 0.8 to 1.9 N/m with the mesh and the thickness.", "The cut leaves half of one plane on each side, and a face that ends in a whole plane can have very different values.", "The cut breaks 26.4 La–Hg (3.37 Å) and 6.6 La–La (3.90 Å) bonds per nm², for the two new faces together.", "The slab is bare and stoichiometric. A learned potential (PET-OMat) chose its cut and starting positions, from which r²SCAN relaxed it. A reconstruction may have been missed, and no other thickness was tried.", "The values leave out spin–orbit coupling."], "caution": "The crystal's structure or ground state is in some doubt; see the notes after the results.", "structure": {"cell": {"a": 3.896}, "sites": [["La", "1a", 0, 0, 0], ["Hg", "1b", 0.5, 0.5, 0.5]], "relaxed_in": "r²SCAN", "starting_structure": "a measured one from the Crystallography Open Database", "slab": {"atoms": 16, "thickness_A": 15.6, "surface_cell": {"a": 3.9, "b": 7.79, "gamma": 90.0}}}, "values": {"surface_energy_J_per_m2": 0.99, "work_function_eV": 3.66, "tensile_surface_stress_averaged_over_directions_N_per_m": 0.2, "outer_atoms_move_out_from_slab_middle_A": {"Hg": -0.16}}, "ground_state": {"method": "r²SCAN", "program": "dft", "energy_above_hull_meV_per_atom": 0, "magnetic_order": "ferromagnetic"}, "notes_on_the_results": {"notes": ["Another cut of this face gives 0.99 J/m², as the mean of its two sides.", "The remaining notes are on the crystal's structure and ground state.", "DFT often gives a metal weak moments that the real one lacks, so this one's may not be real."]}, "run_times": {"this_property": ["The learned potential PET-OMat, first guess at the structure, which DFT may not use (2 atoms): 7 s on 4 vCPUs (AMD EPYC).", "The learned potential PET-OMat, screening and relaxations of candidate slabs, 3 runs (at most 96 atoms): from 25 s (1 face) to 51 s (8 faces) on 16 vCPUs (AMD EPYC), summing to 1.7 min.", "r²SCAN relaxation in a fixed cell, 5 runs (spin-polarised, cell with vacuum): from 50 s (8 atoms, 100 k-points, 3 steps) to 4.5 min (28 atoms, 28 k-points, 4 steps) on 16 vCPUs (Intel Xeon), summing to 8.3 min.", "r²SCAN single point, 4 runs (spin-polarised, cell with vacuum): from 32 s (12 atoms, 140 k-points) to 2.2 min (28 atoms, 60 k-points) on 16 vCPUs, summing to 5.0 min.", "r²SCAN single point, 6 runs (spin-polarised): from 29 s (2 atoms, 3,332 k-points) to 3.1 min (4 atoms, 1,740 k-points) on 4 vCPUs (Intel Xeon), summing to 10 min.", "Together these used 4.7 vCPU-hours.", "These runs were for 5 cuts of its faces together."]}}